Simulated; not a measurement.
{"formula": "MoRh5Ga4", "space_group": "P4/mmm", "property": "Bader charges", "method": {"name": "r²SCAN, with Bader's analysis of the density", "program": "our DFT code", "known_error": "In our tests on over 100 crystals, our DFT code's and VASP's mean charges of an element differed by 0.01 e in the median, and by about 0.3 e at most, in perchlorates, where our DFT code's match a calculation with all the electrons."}, "notes": ["A Bader charge is not an oxidation state: in a salt it's usually smaller, and in an alloy it also counts how the atoms share the space.", "Our own script averages the atoms' charges, and gives any maximum of the density on a bond between two like atoms of a non-metal or metalloid to those atoms.", "Electrons between the atoms, as in an electride, count as an atom's unless the density has a maximum there."], "structure": {"cell": {"a": 2.893, "c": 16.377}, "sites": [["Mo", "1a", 0, 0, 0], ["Rh", "1d", 0.5, 0.5, 0.5], ["Rh", "2h", 0.5, 0.5, 0.1124], ["Rh", "2h", 0.5, 0.5, 0.3063], ["Ga", "2g", 0, 0, 0.2086], ["Ga", "2g", 0, 0, 0.4031]], "relaxed_in": "r²SCAN", "starting_structure": "a calculated one from the Alexandria database"}, "values": {"mean_charges_e": {"Mo": 0.77, "Rh": -0.68, "Ga": 0.66}, "mean_basin_volumes_Å3": {"Mo": 14.0, "Rh": 16.1, "Ga": 10.7}}, "ground_state": {"method": "r²SCAN", "program": "our DFT code", "energy_above_hull_meV_per_atom": 20, "magnetic_order": "none"}, "run_times": {"this_property": ["Our DFT code, r²SCAN single point with Bader charges (10 atoms, 676 k-points): 21 s on 4 vCPUs (AMD EPYC)."]}}